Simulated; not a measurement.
{"formula": "TiFeIrAl", "space_group": "F-43m", "property": "point defect", "of": {"defect": "Ir vacancy"}, "method": {"name": "HSE06 supercell at one k-point, with the atoms held where r²SCAN left them after a search in PBEsol, and corrected for its size", "program": "VASP 6.6.1, with our DFT code for the band gap and the permittivities, and pydefect 0.10.1 for the correction"}, "notes": ["Charges from +3 to −3 were calculated, in a supercell of 64 atoms whose images lie 10.3 Å apart. There, at one mean-value k-point, away from Γ, VASP relaxed ten defect structures with PBEsol, and then, with r²SCAN, the best at each charge that the defect held. A relaxation stops, often at its first step in the second functional, once it is predicted to gain under 4 meV more in the first or 8 meV in the second, and that gain is counted. One that runs out of steps may have up to 50 meV left. The size correction (after Kumagai and Oba) uses a static permittivity of 45.", "HSE06 may make the gap of a non-magnetic compound of Fe far too wide, as it does pyrite's by over 1 eV, so levels may lie nearer one edge or both than is given.", "The remaining notes are on the crystal's structure and ground state.", "In an intermetallic compound, boride, carbide or silicide of a transition metal, the gap in r²SCAN can be too wide as well as too narrow."], "caution": "Some of these results are doubtful; see the notes after them.", "values": {"host_band_gap_eV": 1.62, "stable_charges": null, "transition_levels": [{"charges": "0/-1", "above_valence_band_eV": null, "below_conduction_band_eV": null}, {"charges": "-1/-2", "above_valence_band_eV": null, "below_conduction_band_eV": null}, {"charges": "-2/-3", "above_valence_band_eV": null, "below_conduction_band_eV": null}]}, "structure": {"cell": {"a": 5.946}, "sites": [["Ti", "4a", 0, 0, 0], ["Fe", "4c", 0.25, 0.25, 0.25], ["Ir", "4d", 0.75, 0.75, 0.75], ["Al", "4b", 0.5, 0.5, 0.5]], "relaxed_in": "r²SCAN", "starting_structure": "a calculated one from the Open Quantum Materials Database"}, "ground_state": {"method": "r²SCAN", "program": "our DFT code", "energy_above_hull_meV_per_atom": 0, "magnetic_order": "none"}, "notes_on_the_results": {"notes": ["VASP then ran HSE06 on two of the defect's structures and on the perfect cell, with the atoms held. Those are the states that were stable in r²SCAN or might become so, and the hybrid hasn't tested any other charge. The valence-band top is the perfect cell's highest level, moved by r²SCAN's step from its k-point to the true top, and the gap of 1.6 eV is HSE06's by our DFT code. These values leave out spin–orbit coupling, which narrows the ground state's gap by 0.02 eV.", "A carrier is widely spread in the hybrid. In so small a cell its exchange with itself and the size correction then make its level too deep, so that isn't settled. In our tests such acceptors came out 0.15 to 0.35 eV deeper than measured.", "As the Fermi level rises through the gap, the defect's charge seems to go from 0 to −1, then −2, then −3. (0/−1) isn't settled: at a charge of 0, a further hole may well be held like the one before it, but this method can't show by how much. (−1/−2) isn't settled: at a charge of −1, a further hole may well be held like the one before it, but this method can't show by how much. (−2/−3) isn't settled, and came out 0.93 eV above the valence-band top and 0.69 eV below the conduction-band bottom. It isn't known whether the defect can turn positive.", "Counting from the valence-band top, the study from r²SCAN's energies, in the same gap, has (0/−1) shallow, under 0.01 eV from the valence-band top by a hydrogen-like model; (−1/−2) shallow, about 0.015 eV from the valence-band top by a hydrogen-like model; (−2/−3) shallow, about 0.034 eV from the valence-band top by a hydrogen-like model.", "At a charge of −2, with one unpaired electron, its 4 nearest Ti (at first 2.57 Å away) move about 0.2 Å inwards, its 4 nearest Al (at first 2.57 Å away) move about 0.05 Å inwards, and its 6 nearest Fe (at first 2.97 Å away) move about 0.05 Å outwards. At a charge of −3, its 4 nearest Ti (at first 2.57 Å away) move about 0.2 Å inwards, its 4 nearest Al (at first 2.57 Å away) move about 0.05 Å inwards, and its 6 nearest Fe (at first 2.97 Å away) move by under 0.05 Å on average.", "At a charge of −2 a carrier has a wide orbital, which in so small a cell gains up to 0.16 eV too much by exchange with itself, so it may be bound that much less.", "At a charge of −2 the host's own atoms have taken moments in the hybrid, which the runs without spin lack. That can make it far too stable, so these levels and energies can't be trusted."], "on_the_method": {"known_error": "This sort of defect wasn't checked systematically, but donors' levels deeper than 0.1 eV were 0.3 eV from measured ones on average, and anion vacancies' 0.5 eV."}}, "run_times": {"this_property": ["Our DFT code, r²SCAN single point (4 atoms, 6×6×6 k-mesh): 3 s on 4 vCPUs (AMD EPYC).", "Our DFT code, HSE06 single point with band energies (4 atoms, 7×7×7 k-mesh, bands at 1 k-point): 18 s on 16 vCPUs (Intel Xeon).", "Our DFT code, r²SCAN single point with band energies (4 atoms, 7×7×7 k-mesh, bands at 4 k-points): 3 s on 4 vCPUs (AMD EPYC).", "Our DFT code, r²SCAN DFPT Γ-point phonons, permittivity and Born charges with their ground state (4 atoms, 9×9×9 k-mesh, 14×14×14 k-mesh for the density and further k-points of its own for the field's response): 46 s on 4 vCPUs (AMD EPYC).", "pydefect, finite-size charge corrections, 13 runs: 2 to 3 s each on 4 vCPUs (AMD EPYC), summing to 28 s.", "Its runs, timed or not, include those on the perfect crystal, and the semilocal search for the defect's structures."]}}